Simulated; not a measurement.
{"formula": "Ti3Ta2B6", "space_group": "Cmmm", "property": "relaxed structure and formation energy", "method": {"name": "r²SCAN", "program": "dft", "known_error": "On alloys and other crystals with few anions or none in our tests, it missed measured formation enthalpies by 0.05 eV per atom and volumes by 1.5% on average. Its competing phases and elements may have used any of our builds. Put on one zero, their energies agreed within 0.13 meV per atom in nine of ten, but about one magnetic run in fifty ended in another state."}, "notes": ["A learned potential took the relaxation's first steps, and DFT finished it. No distortion of lower symmetry was looked for, except any that an order of spins or orbitals brings, so the crystal may be unstable against one.", "The values with spin–orbit coupling rest on a further run, with no atom moved. All the others leave it out.", "The hull is built from a list of measured and predicted phases of these elements, in the same method. Most of those were relaxed by a learned potential and then loosely by DFT, which in a few left the potential's cell as it was.", "In our tests the cohesive energies of 22 transition metals missed by 0.4 eV per atom on average, and a compound carries its elements' errors in proportion.", "The states at the Fermi level are averaged over about 0.1 eV.", "A label such as Ti1 counts that element's sites, in the structure's order.", "The formation energy is relative to ω-Ti (lower in r²SCAN than its usual form), bcc Ta and α-rhombohedral B."], "values": {"formation_energy_eV_per_atom": -0.956, "energy_above_hull_meV_per_atom": 11, "cohesive_energy_eV_per_atom": 7.06, "band_gap_eV": 0.0, "states_at_fermi_level_per_eV_per_atom": 0.3, "unenhanced_sommerfeld_coefficient_mJ_per_K2_per_mol_of_atoms": 0.71, "density_g_per_cm3": 8.41, "volume_Å3_per_atom": 10.24, "magnetic_order": "none", "formation_energy_with_spin_orbit_eV_per_atom": -0.956, "band_gap_with_spin_orbit_eV": 0.0, "states_at_fermi_level_with_spin_orbit_per_eV_per_atom": 0.3, "dimensions_of_bonding": 3, "is_polar": false, "nearest_neighbours_Å": {"B–B": 1.75, "Ti–B": 2.36, "Ta–B": 2.37}, "neighbours": {"Ti1": "12 B (8 at 2.41 and 4 at 2.45 Å), 4 Ta at 3.00 Å and 4 Ti (2 at 3.07 and 2 at 3.27 Å)", "Ti2": "7 B (4 at 2.36, 2 at 2.37 and 1 at 2.55 Å), 4 Ta at 2.87 Å and 6 Ti (2 at 2.90, 2 at 3.07 and 2 at 3.27 Å)", "Ta": "7 B (6 at 2.37 and 1 at 2.54 Å), 6 Ti (4 at 2.87 and 2 at 3.00 Å) and 4 Ta (2 at 3.07 and 2 at 3.27 Å)", "B1": "2 B at 1.82 Å (115° apart), 6 Ti (4 at 2.36 and 2 at 2.37 Å) and 1 Ta at 2.54 Å", "B2": "2 B at 1.81 Å (116° apart), 4 Ta at 2.37 Å and 3 Ti (2 at 2.45 and 1 at 2.55 Å)", "B3": "3 B (1 at 1.75 and 2 at 1.81 Å), 2 Ta at 2.37 Å and 4 Ti at 2.41 Å"}, "lowest_mixture_of_other_formulas": [{"formula": "TiTaB2", "space_group": "Amm2", "share_of_atoms": 0.727, "formation_energy_eV_per_atom": -0.912, "structure_is_by_analogy": true}, {"formula": "TiB2", "space_group": "P6/mmm", "share_of_atoms": 0.273, "formation_energy_eV_per_atom": -1.115, "structure_is_from": "the Materials Project"}], "energy_above_that_mixture_meV_per_atom": 11}, "structure": {"cell": {"a": 3.066, "b": 22.432, "c": 3.275}, "sites": [["Ti", "2a", 0, 0, 0], ["Ti", "4j", 0, 0.1951, 0.5], ["Ta", "4i", 0, 0.3849, 0], ["B", "4i", 0, 0.2718, 0], ["B", "4j", 0, 0.0815, 0.5], ["B", "4j", 0, 0.461, 0.5]], "relaxed_in": "r²SCAN", "before_relaxation": {"source": "a calculated one from the Open Quantum Materials Database", "space_group": "Cmmm", "cell": {"a": 3.075, "b": 22.444, "c": 3.284}, "sites": [["Ti", "2a", 0, 0, 0], ["Ti", "4j", 0, 0.1954, 0.5], ["Ta", "4i", 0, 0.3847, 0], ["B", "4i", 0, 0.2719, 0], ["B", "4j", 0, 0.0815, 0.5], ["B", "4j", 0, 0.461, 0.5]]}}, "notes_on_the_results": {"notes": ["Another structure of this formula, one from OQMD in space group Cmmm too but with its atoms arranged differently, lies 9 meV per atom below the crystal. That structure has a formation energy of −0.965 eV per atom and 10.2 Å³ per atom, and is listed with 11 atoms in its primitive cell. On its own mesh of k-points, that structure's gap is zero in r²SCAN.", "No lower state came from starting with parallel spins."]}, "run_times": {"relaxation_and_ground_state": ["The learned potential PET-MAD, first guess at the structure, which DFT may not use (11 atoms): 9 s on 4 vCPUs (Intel Xeon).", "r²SCAN single point, 4 runs (11 atoms): from 11 s (100 k-points, spin-polarised) to 21 s (432 k-points, spin-polarised, light settings) on 4 vCPUs (Intel Xeon), summing to 62 s.", "r²SCAN single point (11 atoms, 960 k-points): 20 s on 16 vCPUs (Intel Xeon).", "r²SCAN relaxation (11 atoms, 495 k-points, 6 steps): 12 s on 16 vCPUs (Intel Xeon).", "r²SCAN single point with band energies (11 atoms, 560 k-points, bands at 429 k-points): 15 s on 16 vCPUs (Intel Xeon).", "r²SCAN single point with density of states (11 atoms, 200 k-points, 1,600-point k-mesh for the density of states): 12 s on 16 vCPUs (Intel Xeon).", "r²SCAN+SOC single point with density of states (11 atoms, 200 k-points, 1,600-point k-mesh for the density of states): 26 s on 16 vCPUs (Intel Xeon).", "Together these used 27 vCPU-minutes."]}}